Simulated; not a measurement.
{"formula": "ZnTiO3", "space_group": "R-3", "property": "infrared spectrum", "method": {"name": "r²SCAN, from the harmonic vibrations at Γ and the Born charges", "program": "dft", "known_error": "In our tests of r²SCAN on 200 measured infrared and Raman lines of 41 crystals, half of the frequencies were within 1.6% and nine in ten within 7%, soft ones worst, but no intensity was compared with a measurement."}, "notes": ["By symmetry, the optical modes are 5Ag + 5Eg, seen in Raman spectra alone; and 4Au + 4Eu, seen in infrared spectra alone.", "The lines are at their harmonic, transverse frequencies. Stability away from Γ wasn't calculated. Only some are described one by one, mostly the strongest. Intensities are areas, averaged over directions and for a mole of the formula as it's written. A relative one has the largest as 100, and is null where symmetry forbids the line. Brackets give the direction of the field that is absorbed. Only the main shares of the kinetic energy are given. A line with no motion named may still stretch bonds.", "The remaining notes are on the crystal's structure and ground state.", "In a wide-gap oxide of Ti, V, Nb, Ta, Mo or W, the gap in r²SCAN is typically 0 to 15% below the measured edge of absorption, by our tests."], "caution": "The crystal's structure or ground state is in some doubt; see the notes after the results.", "structure": {"cell": {"a": 5.071, "c": 13.872}, "sites": [["Zn", "6c", 0, 0, 0.1393], ["Ti", "6c", 0, 0, 0.3541], ["O", "18f", 0.0164, 0.3702, 0.9209]], "relaxed_in": "r²SCAN", "starting_structure": "a calculated one from the Materials Project"}, "values": {"infrared_active_lines": 8, "strongest_line_cm-1": 285, "its_intensity_km_per_mol": 1760, "total_intensity_km_per_mol": 6013, "highest_polar_longitudinal_frequency_cm-1": 765, "lines": [{"frequency_cm-1": 138, "symmetry": "Ag", "relative_intensity": null, "raman_active": true, "kinetic_energy": "Zn 95%"}, {"frequency_cm-1": 185, "symmetry": "Au (∥ c)", "relative_intensity": 26, "raman_active": false, "kinetic_energy": "Zn 52%, O 43%"}, {"frequency_cm-1": 196, "symmetry": "Eu (⊥ c)", "relative_intensity": 17, "raman_active": false, "kinetic_energy": "Zn 53%, Ti 24%, O 23%"}, {"frequency_cm-1": 285, "symmetry": "Eu (⊥ c)", "relative_intensity": 100, "raman_active": false, "kinetic_energy": "O 69%, Ti 26%", "motion": "stretches Ti–O"}, {"frequency_cm-1": 387, "symmetry": "Au (∥ c)", "relative_intensity": 4, "raman_active": false, "kinetic_energy": "O 58%, Ti 35%"}, {"frequency_cm-1": 418, "symmetry": "Eu (⊥ c)", "relative_intensity": 77, "raman_active": false, "kinetic_energy": "O 91%", "motion": "stretches Ti–O"}, {"frequency_cm-1": 505, "symmetry": "Au (∥ c)", "relative_intensity": 31, "raman_active": false, "kinetic_energy": "O 74%, Ti 26%", "motion": "stretches Ti–O"}, {"frequency_cm-1": 516, "symmetry": "Eu (⊥ c)", "relative_intensity": 76, "raman_active": false, "kinetic_energy": "O 88%", "motion": "stretches Ti–O"}, {"frequency_cm-1": 681, "symmetry": "Au (∥ c)", "relative_intensity": 10, "raman_active": false, "kinetic_energy": "O 95%", "motion": "stretches Ti–O"}, {"frequency_cm-1": 704, "symmetry": "Ag", "relative_intensity": null, "raman_active": true, "kinetic_energy": "O 99%", "motion": "stretches Ti–O"}], "all_absorbing_lines_cm-1": [185, 196, 285, 387, 418, 505, 516, 681], "their_relative_intensities": [26, 17, 100, 4, 77, 31, 76, 10]}, "ground_state": {"method": "r²SCAN", "program": "dft", "energy_above_hull_meV_per_atom": 9, "magnetic_order": "none"}, "notes_on_the_results": {"notes": ["The Born charges, as means over directions and each element's atoms, are 2.63 for Zn, 5.02 for Ti and −2.55 for O.", "The remaining notes are on the crystal's structure and ground state.", "Only estimates put some other structures of this formula higher, so one may still be lower. They rest partly on a stored DFT result in the DFT code's r²SCAN, and partly on structures that a learned potential relaxed, and DFT didn't."]}, "run_times": {"this_property": ["r²SCAN DFPT Γ-point phonons, permittivity and Born charges with their ground state (10 atoms, 98 k-points, 128-point k-mesh for the field's response in a reduced basis): 3.2 min on 16 vCPUs (Intel Xeon)."]}}